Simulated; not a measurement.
{"formula": "C15H11ClN4", "space_group": "P-1", "property": "electric field gradients and quadrupole couplings", "method": {"name": "r²SCAN+rVV10", "program": "dft", "known_error": "In our tests on 74 crystals, 83 quadrupole couplings of various elements lay typically 10% from the measured ones, and within 25% four times in five, though small ones can be far off."}, "notes": ["The gradients are for atoms at rest. Vzz is the tensor's principal value of largest size. A coupling is the size of eQVzz/h, for the isotope's tabulated quadrupole moment Q (Stone, IAEA, INDC(NDS)-0833, 2021). A site's number counts its element's sites in the structure's order.", "Our tests had no ²H, and no ¹⁴N in a molecule. Where water or a CH₃, NH₃ or NH₄ group turns, a measured coupling is an average, and can be far smaller.", "The remaining notes are on the crystal's structure and ground state.", "In a crystal of molecules, the gap in r²SCAN+rVV10 was typically 35 to 45% narrower than by G₀W₀ in our tests."], "caution": "Some of these results are doubtful; see the notes after them.", "structure": {"cell": {"a": 6.631, "b": 7.132, "c": 13.776, "alpha": 78.08, "beta": 76.58, "gamma": 75.14}, "sites": [["C", "2i", 0.0016, 0.0608, 0.1641], ["C", "2i", 0.0098, 0.5508, 0.1734], ["C", "2i", 0.1066, 0.2583, 0.9778], ["C", "2i", 0.1054, 0.7639, 0.981], ["C", "2i", 0.1506, 0.3664, 0.8803], ["C", "2i", 0.2132, 0.0876, 0.1225], ["C", "2i", 0.2187, 0.5748, 0.1327], ["C", "2i", 0.2271, 0.7862, 0.5926], ["C", "2i", 0.2582, 0.8427, 0.489], ["C", "2i", 0.2663, 0.68, 0.0379], ["C", "2i", 0.3671, 0.2733, 0.5221], ["C", "2i", 0.3954, 0.3299, 0.4181], ["C", "2i", 0.4007, 0.7003, 0.6396], ["C", "2i", 0.4615, 0.8146, 0.4285], ["C", "2i", 0.4916, 0.8814, 0.3204], ["H", "2i", 0.0253, 0.5326, 0.752], ["H", "2i", 0.0322, 0.0234, 0.7612], ["H", "2i", 0.0672, 0.8132, 0.6369], ["H", "2i", 0.1252, 0.9119, 0.4518], ["H", "2i", 0.2577, 0.3949, 0.3834], ["H", "2i", 0.3127, 0.3828, 0.8503], ["H", "2i", 0.3431, 0.508, 0.1763], ["H", "2i", 0.3474, 0.118, 0.7216], ["H", "2i", 0.3777, 0.6607, 0.7212], ["H", "2i", 0.426, 0.702, 0.0064], ["H", "2i", 0.478, 0.961, 0.8571], ["N", "2i", 0.1524, 0.868, 0.8867], ["N", "2i", 0.265, 0.1804, 0.0305], ["N", "2i", 0.331, 0.944, 0.2755], ["N", "2i", 0.3731, 0.0165, 0.1766], ["Cl", "2i", 0.1097, 0.3099, 0.5916]], "relaxed_in": "r²SCAN+rVV10", "starting_structure": "a measured one from the Crystallography Open Database"}, "values": {"sites": {"C1": {"Vzz_1e21_V_per_m2": 2.58, "asymmetry": 0.61}, "C2": {"Vzz_1e21_V_per_m2": 3.18, "asymmetry": 0.13}, "C3": {"Vzz_1e21_V_per_m2": 2.61, "asymmetry": 0.81}, "C4": {"Vzz_1e21_V_per_m2": -2.14, "asymmetry": 0.76}, "C5": {"Vzz_1e21_V_per_m2": 2.41, "asymmetry": 0.4}, "C6": {"Vzz_1e21_V_per_m2": -2.15, "asymmetry": 0.88}, "C7": {"Vzz_1e21_V_per_m2": 2.59, "asymmetry": 0.27}, "C8": {"Vzz_1e21_V_per_m2": 2.81, "asymmetry": 0.15}, "C9": {"Vzz_1e21_V_per_m2": 3.0, "asymmetry": 0.23}, "C10": {"Vzz_1e21_V_per_m2": 3.3, "asymmetry": 0.23}, "C11": {"Vzz_1e21_V_per_m2": -3.42, "asymmetry": 0.81}, "C12": {"Vzz_1e21_V_per_m2": 2.42, "asymmetry": 0.29}, "C13": {"Vzz_1e21_V_per_m2": 2.85, "asymmetry": 0.14}, "C14": {"Vzz_1e21_V_per_m2": 2.16, "asymmetry": 0.34}, "C15": {"Vzz_1e21_V_per_m2": 1.88, "asymmetry": 0.58}, "H1": {"Vzz_1e21_V_per_m2": 2.89, "asymmetry": 0.06, "isotope": "2H", "quadrupole_coupling_size_MHz": 0.2, "highest_NQR_line_MHz": 0.153}, "H2": {"Vzz_1e21_V_per_m2": 2.77, "asymmetry": 0.07, "isotope": "2H", "quadrupole_coupling_size_MHz": 0.191, "highest_NQR_line_MHz": 0.147}, "H3": {"Vzz_1e21_V_per_m2": 2.85, "asymmetry": 0.07, "isotope": "2H", "quadrupole_coupling_size_MHz": 0.197, "highest_NQR_line_MHz": 0.151}, "H4": {"Vzz_1e21_V_per_m2": 2.9, "asymmetry": 0.05, "isotope": "2H", "quadrupole_coupling_size_MHz": 0.2, "highest_NQR_line_MHz": 0.153}, "H5": {"Vzz_1e21_V_per_m2": 2.91, "asymmetry": 0.07, "isotope": "2H", "quadrupole_coupling_size_MHz": 0.201, "highest_NQR_line_MHz": 0.154}, "H6": {"Vzz_1e21_V_per_m2": 2.9, "asymmetry": 0.06, "isotope": "2H", "quadrupole_coupling_size_MHz": 0.2, "highest_NQR_line_MHz": 0.153}, "H7": {"Vzz_1e21_V_per_m2": 2.92, "asymmetry": 0.07, "isotope": "2H", "quadrupole_coupling_size_MHz": 0.202, "highest_NQR_line_MHz": 0.155}, "H8": {"Vzz_1e21_V_per_m2": 2.7, "asymmetry": 0.1, "isotope": "2H", "quadrupole_coupling_size_MHz": 0.187, "highest_NQR_line_MHz": 0.145}, "H9": {"Vzz_1e21_V_per_m2": 2.88, "asymmetry": 0.07, "isotope": "2H", "quadrupole_coupling_size_MHz": 0.199, "highest_NQR_line_MHz": 0.153}, "H10": {"Vzz_1e21_V_per_m2": 2.67, "asymmetry": 0.07, "isotope": "2H", "quadrupole_coupling_size_MHz": 0.185, "highest_NQR_line_MHz": 0.142}, "H11": {"Vzz_1e21_V_per_m2": 3.06, "asymmetry": 0.22, "isotope": "2H", "quadrupole_coupling_size_MHz": 0.211, "highest_NQR_line_MHz": 0.17}, "N1": {"Vzz_1e21_V_per_m2": -9.64, "asymmetry": 0.44, "isotope": "14N", "quadrupole_coupling_size_MHz": 4.76, "highest_NQR_line_MHz": 4.09}, "N2": {"Vzz_1e21_V_per_m2": -8.47, "asymmetry": 0.05, "isotope": "14N", "quadrupole_coupling_size_MHz": 4.19, "highest_NQR_line_MHz": 3.19}, "N3": {"Vzz_1e21_V_per_m2": -11.0, "asymmetry": 0.28, "isotope": "14N", "quadrupole_coupling_size_MHz": 5.42, "highest_NQR_line_MHz": 4.44}, "N4": {"Vzz_1e21_V_per_m2": -9.21, "asymmetry": 0.49, "isotope": "14N", "quadrupole_coupling_size_MHz": 4.55, "highest_NQR_line_MHz": 3.98}, "Cl": {"Vzz_1e21_V_per_m2": 34.7, "asymmetry": 0.14, "Vzz_axis": "towards a neighbouring C", "isotope": "35Cl", "quadrupole_coupling_size_MHz": 68.6, "highest_NQR_line_MHz": 34.4}}}, "ground_state": {"method": "r²SCAN+rVV10", "program": "dft", "energy_above_hull_meV_per_atom": 283, "magnetic_order": "none"}, "notes_on_the_results": {"notes": ["By Löwdin's projections, Cl's p orbital along the axis of Vzz holds 1.28 electrons, and the two across it 1.93 each on average. These counts move charge from anions to cations, so they compare only between sites with like neighbours, and to about 0.03 electron. In our tests such counts followed large changes of a gradient, but not always those of about 10%.", "Where the asymmetry is near 1, Vzz's sign and axis say little."]}, "run_times": {"this_property": ["r²SCAN+rVV10 single point with electric field gradients (62 atoms, 72 k-points): 36 s on 16 vCPUs (Intel Xeon).", "r²SCAN+rVV10 single point (62 atoms, 72 k-points): 46 s on 16 vCPUs (AMD EPYC).", "Together these used 22 vCPU-minutes."]}}